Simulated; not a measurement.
{"material": "amorphous Ni₂₉Ti₂₇Cu₂₂P₂₂", "family": "amorphous metals", "design": {"base": "Ni", "second": "Cu", "second_percent": 22, "third": "P", "third_percent": 22, "fourth": "Ti", "fourth_percent": 27}, "nominal_atomic_percent": {"Cu": 22.0, "Ni": 29.0, "P": 22.0, "Ti": 27.0}, "method": "One cell of this glass, which learned potentials quenched from the melt and DFT then relaxed. One cell's values scatter about the glass's. So fast a quench leaves more disorder than a real glass has, and the composition may really crystallise or unmix. VASP then calculated the cells in r²SCAN at one k-point, without spin. A cell counts as relaxed if no force is over 0.15 eV/Å. For the moduli, our DFT code relaxed the atoms of this cell further, to a tolerance of 0.01 eV/Å, in r²SCAN at one k-point, at VASP's volume and with spin treated as in VASP. No atom moved by more than 0.07 Å. Our DFT code then relaxed the atoms again under each of six strains, at ±1%. A cell gives no moduli if an atom then moves by over 0.15 Å. One k-point is coarse for a metal, so a finer mesh could move the moduli either way. The moduli are Voigt's averages, an upper bound. Neighbours are counted within the mean of their solid-angle shells (but within 0.4 Å of the sum of their covalent radii for a pair of B or P with B, Si, P or Ge), and their means are over the atoms. The mean bond length averages each kind of bond's median. The formation energy is from the elements' crystals and molecules, whose runs had their own cutoff and k-meshes, with no correction.", "check_against_measurements": {"summary": "Against measurements on amorphous metals, this method's mean error, and its root-mean-square error in a change, were: density 3% high and 9% (31 cases); Young's modulus 9% low and 17% (58 cases, and 2 with no value). Over amorphous materials of all sorts, they were 1% high and 2% for 50 bond lengths, and 1% high and 13% for 53 coordination numbers. No formation energy or thermal conductivity was compared. Magnetisations were compared almost only for alloys rich in Fe, Co and Ni. The spins start parallel, so a dilute alloy can keep a moment here and really be no ferromagnet, as Co₄₅Y₅₅ did, with 0.12 T. Moduli for which DFT relaxed the atoms under strain, as here, weren't compared with measurements. In those that were, a learned potential proposed how the atoms shift, which relaxes them less fully, and so gives stiffer values. So this record's method is probably further below measured moduli, on average, than that comparison shows.", "properties": {"density": {"bar": "missed, with an error in a change of 9%, against a bar of 5.5% and 80% for predicting no change", "least_change_taken_as_resolved": "10%"}, "Young's modulus": {"bar": "unchecked", "least_change_taken_as_resolved": "22%"}}}, "atoms_in_the_cell": {"Cu": 22, "Ni": 29, "P": 22, "Ti": 27}, "density_g_per_cm3": 6.57, "youngs_modulus_gpa": 106.872, "mean_coordination": 11.72, "mean_bond_length_angstrom": 2.598, "formation_energy_ev_per_atom": -0.516, "bulk_modulus_gpa": 161.804, "shear_modulus_gpa": 38.445, "failures": [], "structure_from_the_learned_potential": {"cubic_cell_side_angstrom": 10.883, "positions_angstrom": {"Cu": [[4.092, 5.997, 7.27], [4.415, 0.995, 5.604], [0.869, 4.666, 3.826], [4.711, 2.201, 0.83], [10.862, 7.104, 8.156], [4.155, 10.316, 1.881], [8.869, 10.425, 0.245], [2.482, 1.211, 1.322], [0.656, 2.707, 2.369], [0.03, 0.859, 0.943], [5.203, 6.837, 9.412], [3.165, 3.729, 2.16], [9.751, 3.573, 0.876], [0.25, 7.256, 10.647], [5.732, 10.493, 4.116], [2.678, 2.996, 10.582], [4.4, 1.506, 3.114], [1.191, 0.237, 3.112], [1.525, 8.978, 4.269], [10.257, 1.586, 9.544], [2.311, 2.524, 4.056], [6.803, 3.751, 0.228]], "Ni": [[10.082, 5.183, 9.728], [8.58, 5.856, 4.835], [8.155, 0.665, 8.857], [7.806, 0.226, 5.245], [7.932, 9.672, 3.187], [3.674, 3.99, 8.526], [4.197, 8.492, 0.169], [5.31, 2.465, 9.397], [7.995, 9.809, 7.274], [9.085, 5.689, 7.51], [0.671, 2.947, 5.798], [6.205, 7.017, 0.842], [6.136, 5.091, 4.573], [10.379, 9.364, 2.534], [8.15, 3.768, 6.159], [3.383, 6.286, 1.949], [5.797, 3.575, 2.521], [9.337, 7.962, 6.311], [9.461, 3.386, 3.986], [1.49, 0.07, 10.064], [0.915, 8.983, 6.689], [1.529, 5.0, 6.606], [8.292, 1.8, 0.205], [10.614, 6.811, 2.588], [5.838, 8.199, 7.424], [2.946, 10.663, 7.954], [10.5, 3.724, 7.858], [6.867, 7.37, 3.249], [3.095, 3.119, 6.248]], "P": [[10.727, 1.458, 4.52], [10.173, 4.641, 5.802], [5.214, 7.024, 5.446], [4.406, 9.102, 8.816], [9.604, 5.927, 0.818], [3.381, 10.301, 4.09], [0.505, 3.455, 10.078], [6.123, 9.036, 1.745], [5.42, 5.716, 2.421], [0.738, 10.793, 7.992], [7.907, 2.824, 2.167], [4.619, 3.328, 4.508], [2.652, 6.821, 10.837], [0.05, 9.456, 0.225], [6.465, 0.845, 10.205], [3.943, 1.734, 7.799], [1.812, 6.879, 3.31], [2.075, 7.08, 7.151], [9.096, 7.783, 3.863], [7.471, 1.747, 6.884], [5.925, 4.601, 8.958], [7.968, 7.739, 8.049]], "Ti": [[9.217, 0.852, 2.803], [0.325, 6.875, 5.303], [5.571, 3.326, 6.801], [7.967, 5.258, 2.484], [3.315, 5.451, 4.763], [9.816, 9.398, 8.877], [1.994, 8.607, 9.22], [4.424, 4.858, 0.108], [1.803, 5.375, 9.073], [1.605, 2.302, 8.169], [7.127, 8.656, 5.37], [1.941, 8.843, 1.556], [1.776, 0.481, 5.753], [3.987, 0.238, 10.252], [4.33, 8.064, 3.348], [1.162, 5.057, 1.134], [8.568, 8.147, 1.235], [6.621, 0.578, 1.756], [5.801, 0.096, 7.766], [6.749, 9.198, 9.946], [3.623, 8.849, 6.231], [10.016, 9.957, 5.025], [9.841, 1.276, 6.896], [8.213, 3.347, 8.812], [6.816, 5.794, 6.965], [7.749, 6.163, 9.968], [6.958, 2.307, 4.424]]}}, "structure_relaxed_by_dft": {"cubic_cell_side_angstrom": 10.865, "positions_angstrom": {"Cu": [[4.143, 6.05, 7.258], [4.509, 0.963, 5.537], [0.883, 4.639, 3.829], [4.624, 2.242, 0.856], [0.016, 7.146, 8.11], [4.024, 10.35, 1.886], [8.888, 10.33, 0.369], [2.421, 1.299, 1.328], [0.572, 2.728, 2.316], [0.015, 0.808, 0.943], [5.222, 6.85, 9.415], [3.082, 3.734, 2.155], [9.671, 3.609, 0.816], [0.207, 7.25, 10.558], [5.754, 10.483, 4.007], [2.651, 3.004, 10.499], [4.376, 1.538, 3.12], [1.214, 0.196, 3.092], [1.517, 8.935, 4.26], [10.232, 1.634, 9.533], [2.227, 2.459, 3.982], [6.748, 3.622, 0.199]], "Ni": [[10.007, 5.223, 9.674], [8.606, 5.787, 4.829], [8.139, 0.65, 8.922], [7.779, 0.236, 5.252], [7.9, 9.663, 3.143], [3.603, 3.997, 8.379], [4.177, 8.503, 0.194], [5.095, 2.468, 9.378], [7.965, 9.808, 7.321], [9.07, 5.732, 7.492], [0.644, 2.932, 5.79], [6.183, 7.055, 0.908], [6.163, 5.064, 4.586], [10.336, 9.369, 2.47], [8.2, 3.724, 6.202], [3.395, 6.215, 1.995], [5.808, 3.556, 2.528], [9.353, 8.011, 6.338], [9.427, 3.395, 3.939], [1.51, 0.136, 10.036], [1.04, 9.008, 6.702], [1.571, 4.938, 6.636], [8.299, 1.732, 0.233], [10.58, 6.778, 2.647], [5.879, 8.166, 7.425], [2.974, 10.593, 7.981], [10.433, 3.675, 7.861], [6.885, 7.261, 3.345], [3.081, 3.072, 6.121]], "P": [[10.759, 1.424, 4.529], [10.208, 4.663, 5.862], [5.279, 7.022, 5.381], [4.447, 9.069, 8.818], [9.601, 5.934, 0.82], [3.399, 10.233, 4.114], [0.481, 3.523, 10.048], [6.034, 9.097, 1.669], [5.432, 5.687, 2.415], [0.771, 10.793, 7.975], [7.892, 2.791, 2.157], [4.623, 3.363, 4.494], [2.646, 6.811, 10.859], [0.134, 9.441, 0.165], [6.395, 0.942, 10.155], [3.914, 1.686, 7.64], [1.824, 6.815, 3.333], [2.095, 7.049, 7.072], [9.056, 7.767, 3.896], [7.488, 1.717, 6.901], [5.854, 4.581, 8.94], [7.992, 7.721, 8.092]], "Ti": [[9.219, 0.861, 2.846], [0.304, 6.886, 5.296], [5.592, 3.302, 6.794], [7.95, 5.211, 2.441], [3.345, 5.448, 4.805], [9.803, 9.483, 8.863], [2.027, 8.559, 9.214], [4.398, 4.859, 0.096], [1.798, 5.405, 9.091], [1.625, 2.344, 8.157], [7.146, 8.687, 5.386], [1.906, 8.694, 1.584], [1.835, 0.463, 5.748], [3.975, 0.2, 10.293], [4.409, 8.071, 3.28], [1.137, 5.103, 1.145], [8.489, 8.049, 1.291], [6.571, 0.602, 1.687], [5.798, 0.125, 7.746], [6.776, 9.204, 9.941], [3.68, 8.815, 6.211], [10.021, 9.947, 4.978], [9.83, 1.224, 6.915], [8.111, 3.376, 8.78], [6.819, 5.782, 6.953], [7.676, 6.095, 9.99], [6.968, 2.35, 4.422]]}}, "run_times": ["tight r²SCAN relaxation in our DFT code, 6 runs (100 atoms): 29 to 57 s each on 16 vCPUs (AMD EPYC, Intel Xeon).", "r²SCAN relaxations in our DFT code at a strain of each sign, 27 runs (100 atoms): 56 to 171 s each on 16 vCPUs (AMD EPYC, Intel Xeon)."]}